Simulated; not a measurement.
{"formula": "NpAl2", "space_group": "Fd-3m", "property": "surface energy and work function", "of": {"face": "(1 1 0)", "terminations": ["NpAl, with Al at 1.39 Å beneath it as cut", "Al, with NpAl at 1.39 Å beneath it as cut"]}, "method": {"name": "r²SCAN on a slab", "program": "dft", "known_error": "In our r²SCAN tests on four faces of Fe and Ni, work functions were 0.25 to 1.0 eV too low, and Fe's mean surface energy matched measurement; other magnets' are untested."}, "notes": ["The slab was started in the crystal's magnetic order, and no other was tried at the face.", "Its f electrons can settle in other orbitals than the crystal's, which isn't checked directly. In our tests that moved a metal's surface energy by about 0.1 J/m², and made an oxide's far too high.", "The surface stress is rough: in our test on one face of a metal, it went from 0.8 to 1.9 N/m with the mesh and the thickness.", "The moments are sizes, for each element's outermost atoms, however deep those lie. Each is within a sphere whose radius is about 0.4 of its atom's shortest bond, so a change in that bond at the face changes the value by that alone.", "The cut breaks 32.0 Np–Al (3.25 to 3.29 Å), 13.7 Al–Al (2.77 to 2.78 Å) and 4.6 Np–Np (3.36 Å) bonds per nm², for the two new faces together.", "The slab's two sides differ, so its energy and stress are their means, and any pair of numbers is in the order of the terminations.", "The slab is bare and stoichiometric. A learned potential (PET-OMat) chose its cut and starting positions, from which r²SCAN relaxed it, with its middle held. A reconstruction may have been missed, and no other thickness was tried.", "The values leave out spin–orbit coupling.", "The remaining notes are on the crystal's structure and ground state.", "A partly filled 5f shell has several states in r²SCAN, and a calculation can end in one that is up to 0.1 eV per atom above the lowest, with another gap and another ranking of the magnetic orders. In our tests, r²SCAN's volumes for metals with moments on uranium, plutonium or americium ran from 6% too small to 15% too large.", "The ground state's moments on neptunium are the spins alone, without the orbital moments that spin–orbit coupling brings. The real moments on neptunium, and their order, may be quite different, and in many such metals they vanish.", "DFT can miss strong correlation in the 5f bands of neptunium, so the real states at the Fermi level may be quite different.", "r²SCAN can give a metal moments that are too large, or that the real one lacks, and can choose the wrong order."], "caution": "Some of these results are doubtful; see the notes after them.", "values": {"mean_surface_energy_J_per_m2": 1.49, "work_function_eV": [3.31, 4.21], "mean_tensile_surface_stress_averaged_over_directions_N_per_m": 0.9, "outer_atoms_move_out_from_slab_middle_A": [{"Np": -0.12, "Al": -0.04}, {"Al": -0.13}], "moment_within_spheres_of_topmost_atoms_μB": [{"Np": 3.98}, {"Np": 3.81}], "their_moment_within_spheres_in_the_crystal_μB": [{"Np": 3.84}, {"Np": 3.84}]}, "structure": {"origin_choice": 2, "cell": {"a": 7.857}, "sites": [["Np", "8a", 0.125, 0.125, 0.125], ["Al", "16d", 0.5, 0.5, 0.5]], "relaxed_in": "r²SCAN", "starting_structure": "a calculated one from the Materials Project", "slab": {"atoms": 24, "thickness_A": 11.1, "surface_cell": {"a": 5.55, "b": 7.87, "gamma": 90.0}}}, "ground_state": {"method": "r²SCAN", "program": "dft", "energy_above_hull_meV_per_atom": 0, "magnetic_order": "antiferromagnetic"}, "notes_on_the_results": {"notes": ["The final run lies 0.07 J/m² below the end of the relaxation, so it may be in another state of its spins or orbitals, in which the atoms weren't relaxed.", "The final run leaves forces of up to 0.13 eV/Å, so the moves are rough.", "Another cut of this face gives 1.4 J/m².", "The remaining notes are on the crystal's structure and ground state.", "In its magnetic order, a distortion shifts atoms by up to 0.04 Å, which is averaged out in the structure that is given."]}, "run_times": {"this_property": ["The learned potential PET-OMat, first guess at the structure, which DFT may not use (12 atoms): 10 s on 4 vCPUs (Intel Xeon).", "The learned potential PET-OMat, screening and relaxations of candidate slabs, 3 runs (at most 96 atoms): from 43 s (1 face) to 2.3 min (7 faces) on 16 vCPUs (AMD EPYC), summing to 3.9 min.", "r²SCAN relaxation in a fixed cell, 4 runs (spin-polarised, cell with vacuum): from 16 min (24 atoms, 49 k-points, 6 steps) to 30 min (36 atoms, 28 k-points, 4 steps) on 16 vCPUs (Intel Xeon), summing to 89 min.", "r²SCAN relaxation in a fixed cell (48 atoms, 28 k-points, spin-polarised, cell with vacuum, 4 steps): 1.8 h on 32 vCPUs (Intel Xeon).", "r²SCAN single point, 8 runs (spin-polarised): from 57 s (12 atoms, 840 k-points) to 40 min (24 atoms, 70 k-points, cell with vacuum) on 16 vCPUs, summing to 1.9 h.", "r²SCAN single point (48 atoms, 50 k-points, spin-polarised, cell with vacuum): 1.7 h on 32 vCPUs (Intel Xeon).", "r²SCAN relaxation in a fixed cell, with its SCF unconverged (48 atoms, 28 k-points, spin-polarised, cell with vacuum): 49 min on 16 vCPUs (Intel Xeon).", "r²SCAN single point, with its SCF unconverged (48 atoms, 50 k-points, spin-polarised, cell with vacuum): 29 min on 16 vCPUs (AMD EPYC).", "Together these used 186 vCPU-hours.", "These runs were for 5 cuts of its faces together."]}}